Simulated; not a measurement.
{"formula": "Sb2OTe2", "space_group": "C2/m", "property": "electronic permittivity and Born charges", "method": {"name": "HSE06 perturbation theory, with the ions held, on the structure from r²SCAN+rVV10", "program": "dft", "known_error": "In our tests of HSE06 on 19 crystals without moments, the electronic permittivity was typically 2% from the measured one, and at worst 35% too low."}, "notes": ["The structure's stability wasn't tested in HSE06.", "The remaining notes are on the crystal's structure and ground state.", "The ground state's two gaps alone don't show whether spin–orbit coupling has inverted the bands.", "Without spin–orbit coupling, a narrow gap in r²SCAN+rVV10 of a compound of Sb, Te, Hg or Tl can be too wide as well as too narrow."], "caution": "Some of these results are doubtful; see the notes after them.", "values": {"electronic_permittivity": null, "refractive_index": null, "principal_refractive_indices": null, "birefringence": null, "reflectance_below_the_gap": null, "electronic_polarisability_Å3_per_formula_unit": null, "electronic_permittivity_tensor": null, "born_charges_e": null}, "structure": {"cell": {"a": 12.039, "b": 4.227, "c": 11.207, "beta": 103.61}, "sites": [["Sb", "4i", 0.1138, 0, 0.3781], ["Sb", "4i", 0.2087, 0, 0.8801], ["O", "4i", 0.2591, 0, 0.0641], ["Te", "4i", 0.351, 0, 0.4078], ["Te", "4i", 0.4268, 0, 0.8213]], "relaxed_in": "r²SCAN+rVV10", "starting_structure": "a guess, made by putting other elements into another crystal's structure, and relaxing or resizing it with learned potentials"}, "ground_state": {"method": "r²SCAN+rVV10", "program": "dft", "energy_above_hull_meV_per_atom": 50, "magnetic_order": "none"}, "notes_on_the_results": {"notes": ["The numbers that follow are only as calculated, and are too unsure to count as results. The response to a field didn't converge with the k-points of our usual mesh, and no finer one was run.", "Electronic permittivity ε∞, with the ions held: 15.09 along b, and from 9.83 to 11.35 in the plane of a and c, with a mean of 12.09. Well below the gap and above the vibrations, the mean gives a refractive index of 3.477, and the birefringence is 0.750. Light that passes straight through the layers has indices of 3.286 and 3.885, which differ by 0.599.", "Born charges in e, as means over directions: Sb1 +4.28 (principal values +2.02, +3.45 and +7.37), Sb2 +4.74 (principal values +2.52, +5.29 and +6.42), O −3.76 (principal values −5.38, −5.23 and −0.66), Te1 −2.55 (principal values −3.44, −2.27 and −1.94), Te2 −2.72 (principal values −3.99, −2.65 and −1.51).", "Where the gap without exact exchange is narrow or closed, as it is here, HSE06's electronic permittivity can be far off.", "Spin–orbit coupling may invert the bands, and these values, which leave it out, could then be far off."]}, "run_times": {"this_property": ["HSE06 single point (10 atoms, 30 k-points): 12 s on 16 vCPUs (AMD EPYC).", "HSE06 DFPT permittivity and Born charges with their ground state (10 atoms, 30 k-points): 7.0 min on 32 vCPUs (AMD EPYC).", "Together these used 3.8 vCPU-hours."]}}